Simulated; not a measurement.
{"formula": "LaBiSnO6", "space_group": "P-31c", "property": "dielectric response", "method": {"name": "r²SCAN perturbation theory, at 0 K", "program": "dft", "known_error": "In our tests of r²SCAN on salts of Pb or Bi, without spin–orbit coupling, the static permittivity was typically 17% from the measured one and up to 68% (12 crystals), and no electronic permittivity under 10 was compared with a measurement."}, "notes": ["The indices and the reflectance, at normal incidence, hold well below the gap and above the vibrations, and the polarisability is by Clausius and Mossotti's relation. A single permittivity is a mean over directions, and the single index and the reflectance follow from the mean electronic permittivity. The principal indices are listed lowest first, and the birefringence is their spread.", "Tensors have x along a and y in the plane of a and b, and a Born tensor is that of the atom at its site's listed position, with a row for each direction of the field.", "The listed frequencies are harmonic, at Γ and transverse, with each degenerate set given once. Stability away from Γ wasn't calculated.", "The remaining notes are on the crystal's structure and ground state.", "The gap in r²SCAN is typically 20 to 30% too narrow, by our tests."], "structure": {"cell": {"a": 5.469, "c": 10.428}, "sites": [["La", "2b", 0, 0, 0], ["Bi", "2c", "1/3", "2/3", 0.25], ["Sn", "2d", "2/3", "1/3", 0.25], ["O", "12i", 0.0045, 0.3656, 0.64]], "relaxed_in": "r²SCAN", "starting_structure": "a calculated one from the Alexandria database"}, "values": {"static_permittivity": 15.0, "electronic_permittivity": 4.13, "ionic_permittivity": 10.9, "refractive_index": 2.03, "principal_refractive_indices": [1.943, 2.075, 2.075], "birefringence": 0.133, "reflectance_below_the_gap": 0.116, "electronic_polarisability_Å3_per_formula_unit": 16.5, "static_permittivity_tensor": [[15.7, 0, 0], [0, 15.7, 0], [0, 0, 13.7]], "electronic_permittivity_tensor": [[4.31, 0, 0], [0, 4.31, 0], [0, 0, 3.77]], "born_charges_e": [{"site": "La", "mean": 4.56, "tensor": [[4.24, 0.3, 0], [-0.3, 4.24, 0], [0, 0, 5.19]]}, {"site": "Bi", "mean": 4.52, "tensor": [[4.95, 0, 0], [0, 4.95, 0], [0, 0, 3.66]]}, {"site": "Sn", "mean": 3.92, "tensor": [[4.52, 0, 0], [0, 4.52, 0], [0, 0, 2.73]]}, {"site": "O", "mean": -2.17, "tensor": [[-2.39, -0.07, 0.41], [-0.03, -2.18, -0.62], [0.51, -0.71, -1.93]]}], "infrared_active_frequencies_cm-1": [97, 116, 118, 121, 165, 241, 247, 257, 417, 441, 457, 473, 516, 568], "permittivity_that_each_adds": [0.04, 0.11, 3.13, 2.13, 0.05, 0.1, 0.85, 1.43, 0.18, 1.64, 0.98, 0.28, 0.0, 0.0], "other_optical_frequencies_cm-1": [72, 95, 115, 171, 197, 256, 272, 275, 276, 309, 430, 465, 474, 509, 571, 575, 575, 615, 619, 624], "highest_polar_longitudinal_frequency_cm-1": 622}, "ground_state": {"method": "r²SCAN", "program": "dft", "energy_above_hull_meV_per_atom": 36, "magnetic_order": "none"}, "notes_on_the_results": {"notes": ["Of the 10.9 that the ions add to the mean permittivity, 3.13 comes from the vibration at 118 cm⁻¹ (kinetic energy 75% La and 12% Bi), 2.13 from that at 121 cm⁻¹ (61% La and 29% O) and 1.64 from that at 441 cm⁻¹ (91% O). The lowest vibration that adds 0.1 or more is at 116 cm⁻¹ (54% Sn and 40% Bi), and adds 0.11. The polar vibrations' mean frequency, weighted by what each adds and taken over inverse squares, is 159 cm⁻¹.", "The lowest optical vibration's kinetic energy is 52% Bi, 28% Sn and 20% O, and the highest one's 88% O.", "The structure's symmetry forbids piezoelectricity."]}, "run_times": {"this_property": ["r²SCAN DFPT Γ-point phonons, permittivity and Born charges with their ground state (18 atoms, 75 k-points, further k-points of its own for the field's response): 56 s on 16 vCPUs (Intel Xeon)."]}}